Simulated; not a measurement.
{"formula": "NiWO4", "space_group": "P2/c", "property": "a U for most anions' p and metals' d shells, and the gap", "method": {"name": "ACBN0, starting from the crystal as relaxed in r²SCAN+U (U = 2.4 eV on Ni and 3 eV on W)", "program": "Octopus 16.4; Quantum ESPRESSO 7.5", "run_in": "PBEsol+U by ACBN0", "as_run": ["Octopus calculated a U, less its J, for each shell below, from its own orbitals and occupations by ACBN0, self-consistently in PBEsol, starting from the ground state's magnetic order, without spin–orbit coupling and with no atom moved."], "by_quantity": ["band gap: PBEsol with ACBN0's U's"], "in_general": "ACBN0 gives most anions' p shells and most metals' filled or filling d shells a U, from their Hartree–Fock energy, self-consistently in PBEsol without spin–orbit coupling. Its orbitals aren't orthogonalised, which can change gaps by 1 eV. A magnet starts from its ground state's order, and its orbitals' states aren't searched. On 67 crystals, four magnetic, our tests missed measured gaps by 0.5 eV on average, and by up to 2.4. Octopus calculates the U's and the bands, and Quantum ESPRESSO checks the gap with the same U's. Our own scripts read the gaps from them."}, "notes": ["Octopus calculated a U, less its J, for each shell below, from its own orbitals and occupations by ACBN0, self-consistently in PBEsol, starting from the ground state's magnetic order, without spin–orbit coupling and with no atom moved.", "The band edges were sought on the k-mesh, and at the ground state's own edges and nearest valleys."], "values": {"band_gap_by_ACBN0_in_eV": 2.65, "mean_U_of_the_most_electronegative_anion's_p_shell_by_ACBN0_in_eV": 6.3}, "structure": {"cell": {"a": 4.611, "b": 5.674, "c": 4.918, "beta": 89.97}, "sites": [["Ni", "2e", 0, 0.1581, 0.25], ["W", "2f", 0.5, 0.6799, 0.25], ["O", "4g", 0.2421, 0.1227, 0.5967], ["O", "4g", 0.2809, 0.392, 0.068]], "relaxed_in": "r²SCAN+U (U = 2.4 eV on Ni and 3 eV on W)", "starting_structure": "a measured one from the Crystallography Open Database"}, "notes_on_the_results": {"notes": ["Hubbard U: Ni 3d 3.12, W 5d 0.62, O1 2p 6.47 and O2 2p 6.12 eV. No other shell gets one. A state counts towards a U by its share on that shell, so the U is smaller, often by half, where the shell's band mixes with another.", "Band gap: those U's give 2.65 eV (Quantum ESPRESSO, which checks it, gives 2.60 eV). In plain PBEsol, on the same structure, the gap is 1.02 eV.", "Moments in those shells, with the ground state's in atomic spheres after them: Ni 3d 1.60 (1.70) μB."]}, "run_times": {"this_calculation": ["Octopus, PBEsol ACBN0 self-consistent DFT+U ground state with a second run without U (24 atoms, 32 k-points, 30×34×54 real-space grid, spin-polarised): 4.4 h on 32 vCPUs (Intel Xeon)."]}}